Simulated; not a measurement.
{"formula": "La3C3Cl2", "space_group": "P2_1/c", "property": "orbital make-up of the electronic states", "method": {"name": "r²SCAN, with Löwdin's projections of the states", "program": "our DFT code", "known_error": "In our tests on 61 crystals, our DFT code and VASP agreed within 0.05 eV on a centre and 1 point on a share nine times in ten, but another choice of orbitals often changes a share by 10 to 60% of itself, and typically moves a centre by 0.1 eV, or by 0.3 for an early metal's d and 0.7 for a metal's p."}, "notes": ["Our DFT code projects the states on free atoms' orbitals, made orthogonal by Löwdin's method, and our own script averages over energy, so counts and shares are approximate.", "A shell's centre is the mean energy of the middle 80% of its filled states, over all its element's atoms, and its marks are the means around their 10% and 90% points. Its count includes its share of the bonds, so a formally empty shell has one too.", "Energies are from the Fermi level, and states are counted down to −12 eV, or −17 for La 5d, C 2p and Cl 3p. A shell may have gaps between its marks, so its centre is a mean and needn't be a level. Weight in a distant band can pull a mark far out, and the centre too.", "Densities of states are of both spins, and are converged to about 5%, except beside narrow peaks and in dips. Those at the Fermi level are averaged over about 0.1 eV, so beside a steep edge they take in its tail.", "The rest of the states lies in shells that aren't named, such as most elements' outer s, or in no orbital, as between the atoms. Most metals' empty p shells aren't projected on, so their neighbours' counts and shares take in part of that weight.", "The d shell of La is wide enough to take in part of the neighbours' states, so its weight in the filled states and at the Fermi level can be too high.", "The f shell of La is empty in the free atom, so its count is mixed in from other states, and its weight in the filled states and at the Fermi level depends much on the projection."], "structure": {"cell": {"a": 7.8, "b": 12.947, "c": 6.974, "beta": 104.27}, "sites": [["La", "4e", 0.1183, 0.1785, 0.3657], ["La", "4e", 0.1907, 0.0072, 0.8766], ["La", "4e", 0.2652, 0.6507, 0.8639], ["C", "4e", 0.0051, 0.6324, 0.5278], ["C", "4e", 0.0585, 0.5295, 0.9712], ["C", "4e", 0.1133, 0.7043, 0.4784], ["Cl", "4e", 0.3846, 0.1856, 0.7631], ["Cl", "4e", 0.4494, 0.0574, 0.2622]], "relaxed_in": "r²SCAN", "starting_structure": "a calculated one from the Materials Project"}, "values": {"filled_shells": {"La 5d": {"electrons_per_atom": 1.8, "centre_eV": -3.42, "lower_mark_eV": -7.5, "upper_mark_eV": -0.5}, "La 4f": {"electrons_per_atom": 0.2, "centre_eV": -2.73, "lower_mark_eV": -6.4, "upper_mark_eV": -0.2}, "C 2p": {"electrons_per_atom": 3.0, "centre_eV": -4.23, "lower_mark_eV": null, "upper_mark_eV": -1.6}, "Cl 3p": {"electrons_per_atom": 5.4, "centre_eV": -5.94, "lower_mark_eV": -6.7, "upper_mark_eV": -4.8}}, "states_at_the_fermi_level_per_eV_per_atom": 0.32, "mean_states_per_eV_per_atom_in_ranges_from_the_fermi_level": {"−1.5 to 0 eV": 0.27, "−0.3 to 0 eV": 0.23, "0 to 0.3 eV": 0.36, "0 to 1.5 eV": 0.43}, "shares_at_the_fermi_level_percent": {"La 5d": 54, "C 2p": 27, "La 4f": 14, "Cl 3p": 1, "the rest": 3}, "states_at_the_fermi_level_per_eV_per_atom_of_its_element": {"La 5d": 0.46, "La 4f": 0.12, "C 2p": 0.23, "Cl 3p": 0.017}}, "ground_state": {"method": "r²SCAN", "program": "our DFT code", "energy_above_hull_meV_per_atom": 0, "magnetic_order": "none"}, "notes_on_the_results": {"notes": ["Part of C 2p lies far down, among the s bands, which pull its lower mark down to −9.0 eV, so that isn't given as a value.", "Within 1.5 eV of the Fermi level the density of states, per eV and atom and averaged over about 0.1 eV, is highest (0.92) at the upper end of that range. Within 1.5 eV of the Fermi level it is lowest (0.20) at −0.55 eV."]}, "run_times": {"this_property": ["Our DFT code, r²SCAN single point with density of states (32 atoms, 90 k-points, 450-point k-mesh for the density of states): 3.2 min on 16 vCPUs (AMD EPYC)."]}}